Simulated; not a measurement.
{"formula": "LaBiOTe2", "space_group": "P4/nmm", "property": "refractive index and optical absorption", "method": {"name": "r²SCAN+rVV10 by independent particles, moved to HSE06's gap, without excitons, local fields, phonons or spin–orbit coupling", "program": "dft", "known_error": "In our test on PbTe, whose gap spin–orbit coupling nearly closes, this method falsely made it a solar cell of 28% efficiency."}, "notes": ["The onsets share the error of HSE06's gap. In our tests on 56 compounds of Tl, Pb or Bi, HSE06 without spin–orbit coupling missed the measured gap by 0.5 eV on average, and was usually too wide.", "Coordinates of k are in the reciprocal axes of the conventional cell.", "The remaining notes are on the crystal's structure and ground state.", "The ground state's two gaps alone don't show whether spin–orbit coupling has inverted the bands.", "Without spin–orbit coupling, the gap in r²SCAN+rVV10 of a compound of Pb, Bi or Po can be far wider than the real one, as it is in PbTe and Bi₂Te₃.", "With spin–orbit coupling a gap in r²SCAN+rVV10 is usually too narrow, unless the bands are inverted, so it needn't be nearer the real one than the gap without."], "caution": "Some of these results are doubtful; see the notes after them.", "structure": {"origin_choice": 2, "cell": {"a": 4.283, "c": 15.827}, "sites": [["La", "2c", 0.25, 0.25, 0.0721], ["Bi", "2c", 0.25, 0.25, 0.6375], ["O", "2a", 0.75, 0.25, 0], ["Te", "2c", 0.25, 0.25, 0.4049], ["Te", "2c", 0.25, 0.25, 0.8173]], "relaxed_in": "r²SCAN+rVV10", "starting_structure": "a calculated one from the Alexandria database"}, "values": {"refractive_index_at_long_wavelengths": 4.5, "electronic_permittivity": 21.0, "refractive_index_at_589_nm": 2.71, "refractive_index_at_589_nm_by_polarisation": {"across c": 2.24, "along c": 3.65}, "birefringence_at_long_wavelengths": 1.783, "birefringence_at_589_nm": 1.412, "abbe_number": null, "onset_of_direct_absorption_at_1_per_μm_eV": 0.93, "onset_above_band_gap_eV": 0.01, "onset_of_direct_absorption_at_10_per_μm_eV": 1.02, "direct_absorption_at_589_nm_per_μm": 57, "efficiency_of_an_ideal_solar_cell_0.5_μm_thick_by_direct_absorption_percent": 30.2}, "ground_state": {"method": "r²SCAN+rVV10", "program": "dft", "energy_above_hull_meV_per_atom": 66, "magnetic_order": "none"}, "notes_on_the_results": {"notes": ["Spin–orbit coupling takes much of HSE06's gap, so this spectrum, which lacks it, may be far from the real one.", "Every transition is moved up by 0.14 eV, which makes the least direct gap 0.93 eV, as in HSE06. That is also its band gap, to within 0.02 eV.", "The transition across r²SCAN+rVV10's least direct gap, at a point near k = (0.46, 0, 0.49), is allowed: its Kane energy 2|p|²/m is 5.11 eV, as a mean over polarisations (7.7 across c and 0.00 along c).", "Some polarisation reaches 1 per μm at 0.93 eV, and at 1.04 eV all of them do, a spread of 0.10 eV. By axis, it is first reached at 0.93 eV across c and 1.04 eV along c.", "Up to 8 eV, the mean ε₂, smoothed by 0.1 eV, has peaks of 45 at 1.5 eV, 11 at 3.5 eV and 5.5 at 7.5 eV.", "Light of 589 nm lies above the direct gap, so the index there is the real part of a complex one, which we haven't tested and which can change fast with the wavelength. The mean index doesn't rise from 656 nm to 486, where it is 2.83 and 2.39, so it has no Abbe number.", "The mean indices, the absorption, its onsets and the efficiency are from n and k averaged over the three principal polarisations, whose permittivities are the eigenvalues of the complex tensor. The electronic permittivity is the mean of those eigenvalues in the static limit, and so needn't be the mean index squared. At 589 nm the three polarisations have indices of 2.24, 2.24 and 3.65, and coefficients 4πk/λ of 81, 81 and 9.3 per μm. Where the polarisations differ much, a real film or powder can be far from their mean, depending on its grains' size and orientation. Strong transitions at lower photon energies push at least one polarisation's ε₁ near or below zero there. Local fields and those transitions' lifetimes would move and weaken that resonance, so the values at this wavelength are only rough.", "Sunlight (AM1.5G) offers 52.1 mA/cm² above the band gap of 0.92 eV, of which a film 500 nm thick on a mirror, with no reflection at its front, absorbs 51.7. With only the radiative loss of a perfect absorber with that gap, a film's efficiency would be 30.2%.", "Local fields would lower the index and the absorption most for light polarised perpendicular to its layers. In our tests on four layered semiconductors, that index less the one within the layers was 0.2 to 0.6 too high, so a large birefringence may be half the real one, and a small one many times too small or of the wrong sign. If p, d or f levels of Bi and Te form a band edge, spin–orbit coupling mixes them, which can shrink the spread between polarisations. r²SCAN+rVV10 misplaces the f levels of La, so the transitions from or to them are unreliable.", "Spin–orbit coupling, which is left out, narrows the least direct gap by 0.58 eV, and may move the onsets by as much. A solar cell's efficiency could be far from this one.", "Spin–orbit coupling may invert these bands, which would make this spectrum's edge false."]}, "run_times": {"this_property": ["HSE06 single point with band energies (10 atoms, 50 k-points, bands at 7 k-points): 27 s on 16 vCPUs (AMD EPYC).", "r²SCAN+rVV10 single point with independent-particle optics (10 atoms, 128 k-points, 140 bands, k·p interpolation between the k-points): 66 s on 4 vCPUs (AMD EPYC).", "r²SCAN+rVV10 single point with independent-particle optics (10 atoms, 128 k-points, 1 k-point for the optics, 41 empty bands): 28 s on 4 vCPUs (AMD EPYC).", "Together these used 13 vCPU-minutes."]}}